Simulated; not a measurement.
{"formula": "ZrSb", "space_group": "Cmcm", "property": "plasma frequency and Fermi velocity", "method": {"name": "r²SCAN", "program": "The DFT code and BoltzTraP2 26.3.1", "known_error": "In our tests on 28 metals, its plasma frequencies missed the measured ones by 13% in the median and were mostly too high, most of all in the magnets Fe and FeSn, at 1.7 and 2.6 times the measured."}, "notes": ["BoltzTraP2 interpolated the bands from 947 irreducible k-points. The sums over the Fermi surface are at 300 K, without spin–orbit coupling. The plasma frequency is Drude's, unscreened. All electrons are taken to have one mean free path λ, which isn't calculated. Correlations that make electrons heavier are left out.", "These are the figures of the magnetic order that is given, and can change much with that order."], "caution": "The crystal's structure or ground state is in some doubt; see the notes after the results.", "values": {"plasma_frequency_eV": 2.03, "rms_fermi_velocity_1e5_m_per_s": 2.4, "resistivity_times_mean_free_path_1e-16_ohm_m2": 31.3, "lowest_plasma_frequency_eV": 1.9, "highest_plasma_frequency_eV": 2.19, "resistivity_times_mean_free_path_along_best_axis_1e-16_ohm_m2": 27.7, "resistivity_times_mean_free_path_along_worst_axis_1e-16_ohm_m2": 36.4, "spin_polarisation_of_current_percent": 6}, "structure": {"cell": {"a": 3.857, "b": 10.485, "c": 14.111}, "sites": [["Zr", "4c", 0, 0.1233, 0.25], ["Zr", "8f", 0, 0.4285, 0.1077], ["Sb", "4c", 0, 0.8337, 0.25], ["Sb", "8f", 0, 0.1414, 0.0487]], "relaxed_in": "r²SCAN", "starting_structure": "a calculated one from the Materials Project"}, "ground_state": {"method": "r²SCAN", "program": "dft", "energy_above_hull_meV_per_atom": 0, "magnetic_order": "ferromagnetic", "kind_of_order_is_decided_in_this_method": false}, "notes_on_the_results": {"notes": ["The plasma frequency is 2.19 eV along c, 1.98 along b and 1.90 along a, with a root mean square of 2.03.", "The resistivity times λ is 27.7 × 10⁻¹⁶ Ω m² along c, 31.0 along b and 36.4 along a, with a harmonic mean of 31.3.", "The mean plasma frequency is 1.48 eV for the majority spin and 1.39 eV for the minority spin, which add in squares. In these sums the two spins have 0.23 and 0.42 states per eV and atom, with root-mean-square velocities of 2.96 and 2.04 × 10⁵ m/s. With one relaxation time, the current's spin polarisation is 6%, in favour of the majority spin.", "The remaining notes are on the crystal's structure and ground state.", "The magnetic order is undecided, since the lowest states are too close to rank with confidence. DFT often gives a metal weak moments that the real one lacks, so this one's may not be real."]}, "run_times": {"this_property": ["r²SCAN single point with band energies, 8 runs (12 atoms, 300 k-points, spin-polarised): from 37 s (bands at 159 k-points) to 87 s (bands at 473 k-points) on 16 vCPUs (AMD EPYC), summing to 8.0 min.", "BoltzTraP2, band interpolation and Boltzmann transport, 4 runs (12 atoms): from 3 s (15 bands, 60 irreducible k-points) to 11 s (16 bands, 947 irreducible k-points) on 4 vCPUs (AMD EPYC), summing to 23 s.", "Together these used 2.1 vCPU-hours."]}}